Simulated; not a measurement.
{"formula": "CaSb2F12", "space_group": "C2", "property": "spin–orbit splittings at the band edges", "method": {"name": "r²SCAN with spin–orbit coupling", "program": "dft", "known_error": "In our tests on 11 semiconductors with no atom heavier than tellurium, r²SCAN's split-off energies were typically 5% under the measured ones (in Carrier and Wei, arXiv:cond-mat/0403409), while its gaps are usually too narrow, and its spin splittings have had only one test against measurement (Sakano et al., arXiv:1205.3005)."}, "notes": ["The bands, and so the gap, were made self-consistent with spin–orbit coupling, with no atom moved.", "Coordinates of k are in the reciprocal axes of the conventional cell.", "The remaining notes are on the crystal's structure and ground state.", "The gap of a halide in r²SCAN+rVV10 is typically 25 to 35% too narrow, by our tests."], "caution": "The crystal's structure or ground state is in some doubt; see the notes after the results.", "structure": {"cell": {"a": 5.096, "b": 8.77, "c": 9.594, "beta": 100.7}, "sites": [["Ca", "2a", 0, 0, 0], ["Sb", "4c", 0.0962, 0.6661, 0.2765], ["F", "4c", 0.0956, 0.5188, 0.8573], ["F", "4c", 0.0995, 0.8121, 0.8574], ["F", "4c", 0.1589, 0.1678, 0.8576], ["F", "4c", 0.1881, 0.6643, 0.6269], ["F", "4c", 0.21, 0.0076, 0.6267], ["F", "4c", 0.2154, 0.3262, 0.6263]], "relaxed_in": "r²SCAN+rVV10", "starting_structure": "a calculated one from the Open Quantum Materials Database"}, "values": {"r²SCAN_gap_without_the_coupling_eV": 5.75, "r²SCAN_gap_with_the_coupling_eV": 5.76, "valence_top_at": "near k = (0.08, 1, −0.15)", "conduction_bottom_at": "Γ", "valence_spin_splitting_meV": 0, "valence_spin_splitting_coefficient_α_eV_Å": "under 0.05", "conduction_spin_splitting_meV": 0, "conduction_spin_splitting_coefficient_α_eV_Å": "under 0.05"}, "ground_state": {"method": "r²SCAN+rVV10", "program": "dft", "energy_above_hull_meV_per_atom": 7, "magnetic_order": "none"}, "notes_on_the_results": {"notes": ["Without the coupling, neither edge is a threefold level that lies clear of the other bands, so no split-off energy is given.", "Spins at the valence edge: the band's two branches lie within 1 meV of each other. Near the zone-boundary point k = (0, 1, 0) they have no splitting that is linear in k, or one with a coefficient under 0.05 eV Å.", "Spins at the conduction edge: the band's two branches lie within 1 meV of each other. Near Γ they have no splitting that is linear in k, or one with a coefficient under 0.05 eV Å.", "The remaining notes are on the crystal's structure and ground state.", "The crystal's relaxation began in space group P1 with 15 atoms in the primitive cell, and ended within 0.03 Å of the higher symmetry of space group C2.", "The crystal lies 7 meV per atom above another structure of this formula, one built by analogy with a form of MnSb₂F₁₂, in space group P-1."]}, "run_times": {"this_property": ["r²SCAN single point (15 atoms, 60 k-points): 26 s on 4 vCPUs (Intel Xeon).", "r²SCAN single point (15 atoms, 224 k-points): 16 s on 16 vCPUs (AMD EPYC).", "r²SCAN single point with band energies (15 atoms, 60 k-points, bands at 133 k-points): 12 s on 16 vCPUs (AMD EPYC).", "r²SCAN single point with band energies (15 atoms, 60 k-points, bands at 30 k-points): 39 s on 4 vCPUs (Intel Xeon).", "r²SCAN+SOC single point with band energies (15 atoms, 60 k-points, with a search for the band edges over many further k-points): 40 s on 16 vCPUs (AMD EPYC).", "Together these used 22 vCPU-minutes."]}}